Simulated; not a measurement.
{"formula": "In2SbAs", "space_group": "P-4m2", "property": "shifts of the vibrations at Γ with pressure", "method": {"name": "harmonic modes at Γ, from force constants by displacements in r²SCAN+rVV10, in cells with 2% less and more volume, with the shape and atoms relaxed", "program": "The DFT code, with our own scripts for the modes and their slopes", "known_error": "In our only test on a metal, Sb, the slope was nearly twice the measured one, while in 14 insulators without moments, half of 62 measured slopes, all under 10 cm⁻¹ per GPa, were met within 0.4."}, "notes": ["A Grüneisen parameter is −d ln ν/d ln V, and a slope is that times the frequency over the bulk modulus, both at zero pressure and 0 K.", "Under 50 cm⁻¹ neither a Grüneisen parameter nor a slope counts as a value, since a small error in the forces can change them much.", "In our tests, two codes' Grüneisen parameters differed by up to 0.15 for lines above 170 cm⁻¹, and mostly by up to 0.4 for those from 90 to 150, and none under 90 was compared. For a line near 90 cm⁻¹ that pressure softens fast, they were −5.9 and −4.4.", "The k-points can move a metal's low modes far: in our tests a denser mesh raised one by half in one metal, and made a large imaginary one real in another.", "The values leave out spin–orbit coupling."], "caution": "Some of these results are doubtful; see the notes after them.", "structure": {"cell": {"a": 4.456, "c": 6.309}, "sites": [["In", "2g", 0, 0.5, 0.2669], ["Sb", "1a", 0, 0, 0], ["As", "1c", 0.5, 0.5, 0.5]], "relaxed_in": "r²SCAN+rVV10", "starting_structure": "an ordered model of a disordered alloy, made by putting other elements into a structure from the Materials Project or the Crystallography Open Database and relaxing it with the learned potential PET-OMat"}, "values": {"highest_mode_slope_cm-1_per_GPa": 6.3, "highest_mode_gruneisen_parameter": 1.63, "least_gruneisen_parameter_of_modes_from_50_cm-1": 1.1, "modes": [{"frequency_cm-1": 44, "symmetry": "E", "allowed_in": "Raman and infrared", "gruneisen_parameter": null, "slope_cm-1_per_GPa": null, "kinetic_energy_and_motion": "In 64%, Sb 20%, As 16%"}, {"frequency_cm-1": 160, "symmetry": "A1", "allowed_in": "Raman", "gruneisen_parameter": 1.1, "slope_cm-1_per_GPa": 3.4, "kinetic_energy_and_motion": "In 100%"}, {"frequency_cm-1": 165, "symmetry": "B2", "allowed_in": "Raman and infrared", "gruneisen_parameter": 1.4, "slope_cm-1_per_GPa": 4.3, "kinetic_energy_and_motion": "Sb 67%, As 22%; stretches In–Sb"}, {"frequency_cm-1": 182, "symmetry": "E", "allowed_in": "Raman and infrared", "gruneisen_parameter": 1.38, "slope_cm-1_per_GPa": 4.8, "kinetic_energy_and_motion": "Sb 52%, In 48%; stretches In–Sb"}, {"frequency_cm-1": 199, "symmetry": "B2", "allowed_in": "Raman and infrared", "gruneisen_parameter": 1.25, "slope_cm-1_per_GPa": 4.8, "kinetic_energy_and_motion": "As 60%, In 35%; stretches In–As"}, {"frequency_cm-1": 202, "symmetry": "E", "allowed_in": "Raman and infrared", "gruneisen_parameter": 1.63, "slope_cm-1_per_GPa": 6.3, "kinetic_energy_and_motion": "As 66%, In 34%; stretches In–As"}], "bulk_modulus_GPa": 52, "percent_change_of_axes_for_1_percent_of_volume": {"a": 0.34, "c": 0.33}}, "ground_state": {"method": "r²SCAN+rVV10", "program": "dft", "energy_above_hull_meV_per_atom": 23, "magnetic_order": "none"}, "notes_on_the_results": {"notes": ["If it's really a metal, free electrons largely hide the infrared lines.", "A separate calculation of its harmonic spectrum, by frozen waves, found no imaginary mode at its own wavevectors.", "The remaining notes are on the crystal's structure and ground state.", "Another structure of this formula, one from Alexandria in space group I-42d, lies 13 meV per atom below the crystal.", "The ground state's bands, in r²SCAN+rVV10, touch or overlap only slightly, and that functional can close a real gap."]}, "run_times": {"this_property": ["r²SCAN+rVV10 relaxation in a fixed cell, 5 runs (4 atoms, 1,694 k-points): from 12 s (1 step) to 15 s (3 steps) on 16 vCPUs (AMD EPYC), summing to 65 s.", "r²SCAN+rVV10 finite-difference Γ-point phonons with their ground state, 3 runs (4 atoms, 1,694 k-points): 2.2 to 2.5 min each on 16 vCPUs (AMD EPYC), summing to 7.1 min.", "Together these used 2.2 vCPU-hours."]}}